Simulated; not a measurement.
{"film": "amorphous GeS₂", "guest": "Sn", "charge": "0", "method": "Plane-wave PAW DFT in our DFT code, at Γ, in fixed periodic cells with one added atom of the guest. Many starts were proposed by a learned potential, and r²SCAN found every structure here, with a cutoff of 330 eV, coarse grids and a held total spin. Energies are single points at those structures, with a free spin and the program's search for lower electronic states, in r²SCAN, r²SCAN+rVV10 and PBEsol at 570 eV, and in HSE06 and DD-PBE0 at 510 eV. (The cutoffs are smooth, and the program's warnings quote their upper ends, 10% higher.) Another method may prefer another site, spin or path than r²SCAN's. DD-PBE0 is PBE0 with 1/ε∞ of exact exchange, here 0.23. A full shell with a wide gap was tested for a magnetic state only in r²SCAN. There is no spin–orbit coupling, and no thermal or zero-point term. A cell's highest filled and lowest empty Kohn–Sham levels are given where they lie at the guest, shifted for its images, which can put them outside the gap.", "cells": "The film is modelled by 6 periodic cells, with no surface, which were chosen from 10 for a low energy and a wide gap. First a learned NEP potential quenched them from the melt at a median rate of about 0.5 K/ps under 0.3 GPa, and the learned PET-MAD-S 1.6 annealed those. r²SCAN, in an earlier build of our DFT code, then aged each by keeping whichever of over 100 local disturbances lowered it, and r²SCAN+rVV10 relaxed it to zero stress. This record uses 2 of them. ", "check_against_measurements": "This film and charge haven't been checked. In the method's main check, which it missed, singly charged ions' barriers in SiO₂ and As₂Se₃ were about a quarter too low. Six looser comparisons were from 56% too low to 31% too high, and four disputed or doubtful measurements were missed by factors of 2 to 9.", "known_errors": "Cells' barriers scatter by a median 21% of their mean. A missed chain leaves a barrier too high, and a missed site too low. Searched twice as hard from another seed, 11 barriers under 2.8 eV moved by a mean of 7% (37% at worst). Higher ones are usually too high: 11 moved by a mean of 12% (39% at worst), mostly downwards. The RPA, at r²SCAN's structures, differed from 113 full shells' barriers by a mean of 4%, and VASP's r²SCAN from 14 barriers by 1%. In cells four times as large, 9 barriers at charge +1 moved by a mean of 1.4%, and 3 other saddles weren't found again. Real films have rarer and deeper traps, and other defects, than a few small cells do.", "film_alone": {"atoms_in_a_cell": {"Ge": 34, "S": 68}, "density_g_per_cm3": 2.77, "r²SCAN_permittivity_at_Γ_as_a_median_of_three_cells": {"static": 6.29, "optical": 4.33}, "flaws_summed_over_these_cells": {"Ge with 2 bonds": 3, "Ge with 3 bonds": 2}}, "definitions": "A cell's barrier is the highest top on the lowest chain of hops found that takes the guest from its lowest site to a site at least 10 Å away, and counts from the lowest site. The search, in r²SCAN, pulled the guest from the low sites in many directions, ran elastic bands between some of them, converged the saddles that mattered, and relaxed to both sides of each. The other methods were run only at the first site and r²SCAN's one or two highest tops, so they can miss their own highest. It's that atom's own barrier, with no field and no other defect. The charge is the whole cell's, and the barrier has no correction for its images. The film's strain energy is that of its atoms as they stand, with the guest taken away, over the untouched film. Its lasting change compares the last site with the first, each emptied and relaxed. Two of the film's atoms count as bonded up to 0.33 Å over their covalent radii's sum, unless both are Si, Ge, B or P and they share two or more N, O or C neighbours. A bond is listed as broken or made only if their distance also changes by over 0.5 Å, and a metal's contacts with metals, Si or Ge aren't listed.", "this_charge's_mean_energy_over_the_stablest_at_mid-gap_eV": {"r²SCAN": 0.0, "HSE06": 0.0}, "mean_barrier_eV": {"r²SCAN": 1.74, "r²SCAN+rVV10": 1.76, "PBEsol": 1.58, "HSE06": 1.88, "DD-PBE0": 1.89}, "methods_spread_percent_of_r²SCAN's": 18, "methods_agree_on_the_cells'_order": true, "rates": {"about": "log₁₀ of the rate a second of such a move, from each method's mean barrier, with an assumed prefactor of 10¹³ a second, no field, and the film and the charge unchanged. An error of 0.2 eV is 1.5 powers of ten at 400 °C.", "100 °C": {"r²SCAN": -10.5, "r²SCAN+rVV10": -10.8, "PBEsol": -8.3, "HSE06": -12.4, "DD-PBE0": -12.5, "r²SCAN's_slowest_and_fastest_cells": [-15.5, -5.5]}, "400 °C": {"r²SCAN": 0.0, "r²SCAN+rVV10": -0.2, "PBEsol": 1.2, "HSE06": -1.1, "DD-PBE0": -1.2, "r²SCAN's_slowest_and_fastest_cells": [-2.8, 2.7]}}, "by_cell": {"cell 1": {"search": "10 paths that a learned potential proposed, 195 pulls (45 of them drawing together atoms of the film that had lost a bond) and 8 bands met 186 sites and 61 converged saddles, in 12,488 force calls, of which the last 4,288 gained little or nothing.", "barrier_eV": {"r²SCAN": 2.11, "r²SCAN+rVV10": 2.14, "PBEsol": 1.81, "HSE06": 2.18, "DD-PBE0": 2.2}, "r²SCAN": {"lowest_site": {"film's_bonds_changed": {"broken": {"Ge–S": 1}}, "neighbours_Å": "S 2.67, Ge 2.77, S 3.00", "guest's_Bader_charge_e": 0.95, "cell's_moment_μB": 0, "film's_strain_energy_eV": 1.4, "atoms_within_3.6_Å_of_the_guest_xyz": "S 2.26 -1.16 -0.81; Ge -0.15 -2.59 0.99; S -0.81 -1.47 -2.49; S 2.02 1.53 1.72; S -1.48 0.15 2.81; Ge 1.05 -2.65 -1.96; S 1.27 1.53 -3.00"}, "highest_top": {"distance_from_the_lowest_site_Å": 7.6, "film's_bonds_changed_since_then": {"made": {"Ge–S": 1}}, "neighbours_Å": "S 2.75, S 2.88, S 2.91, Ge 2.92", "guest's_Bader_charge_e": 0.8, "cell's_moment_μB": 0, "film's_strain_energy_eV": 1.14, "atoms_within_3.6_Å_of_the_guest_xyz": "S 1.96 1.90 -0.27; S -2.71 0.92 0.28; S 0.05 0.87 2.78; Ge -1.63 2.04 -1.31; S 2.76 -1.97 0.88"}, "hops": [{"top_eV": 1.6, "neighbours_at_the_top_Å": "S 2.74, S 2.75, S 2.77, Ge 2.94", "next_site_eV": 0.74, "neighbours_there_Å": "S 2.54, Ge 2.83, S 2.96", "guest_moves_Å": 4.7, "film's_largest_move_Å": 3.8, "lesser_sites_passed": 7}, {"top_eV": 1.5, "neighbours_at_the_top_Å": "Ge 2.78, S 2.82, S 2.93", "next_site_eV": 0.89, "neighbours_there_Å": "S 2.65, S 2.82, Ge 2.83", "guest_moves_Å": 1.9, "film's_largest_move_Å": 1.9}, {"top_eV": 1.66, "top_is": "the highest point of a pull or a band, as no saddle converged", "neighbours_at_the_top_Å": "S 2.67, Ge 2.85, S 2.91", "next_site_eV": 0.64, "neighbours_there_Å": "S 2.56, S 2.69, S 2.80", "guest_moves_Å": 0.6, "film's_largest_move_Å": 3.3, "lesser_sites_passed": 2}, {"top_eV": 1.12, "neighbours_at_the_top_Å": "S 2.52, S 2.83, S 2.87", "next_site_eV": 0.46, "neighbours_there_Å": "S 2.62, S 2.63, Ge 2.72", "guest_moves_Å": 4.6, "film's_largest_move_Å": 0.7, "lesser_sites_passed": 3}, {"top_eV": 2.11, "neighbours_at_the_top_Å": "S 2.75, S 2.88, S 2.91, Ge 2.92", "next_site_eV": 0.78, "neighbours_there_Å": "S 2.59, S 2.60, S 2.69", "guest_moves_Å": 4.4, "film's_largest_move_Å": 1.5, "lesser_sites_passed": 2}, {"top_eV": 1.55, "neighbours_at_the_top_Å": "S 2.45, S 2.57", "next_site_eV": 1.37, "neighbours_there_Å": "S 2.51, S 2.60, S 2.82", "guest_moves_Å": 2.7, "film's_largest_move_Å": 0.5}], "film's_bonds_changed_at_the_end": {"broken": {"Ge–S": 1}, "made": {"Ge–S": 1}}, "lasting_change_in_the_film_eV": 0.0}}, "cell 2": {"search": "335 pulls and 15 bands met 111 sites and 35 converged saddles, in 13,267 force calls, of which the last 3,784 gained little or nothing.", "barrier_eV": {"r²SCAN": 1.37, "r²SCAN+rVV10": 1.38, "PBEsol": 1.34, "HSE06": 1.57, "DD-PBE0": 1.58}, "r²SCAN": {"lowest_site": {"film's_bonds_changed": "none", "neighbours_Å": "S 2.67, S 2.70, S 2.87", "guest's_Bader_charge_e": 1.12, "cell's_moment_μB": 0, "film's_strain_energy_eV": 1.72, "atoms_within_3.6_Å_of_the_guest_xyz": "S -1.27 1.42 -1.86; S 2.15 0.90 -1.36; S 0.20 -1.70 -2.31; S -2.96 0.25 0.85; Ge 0.50 0.47 -3.32; S 1.93 -2.64 1.04; Ge -3.18 0.34 -1.31; S -0.34 3.36 1.03"}, "highest_top": {"distance_from_the_lowest_site_Å": 6.2, "film's_bonds_changed_since_then": "none", "neighbours_Å": "S 2.74, S 2.77, S 2.84", "guest's_Bader_charge_e": 1.13, "cell's_moment_μB": 0, "film's_strain_energy_eV": 2.02, "atoms_within_3.6_Å_of_the_guest_xyz": "S -0.94 0.47 2.53; S 0.50 -2.14 1.68; S -2.69 0.63 -0.67; S 2.73 -1.34 -0.82; S -0.70 -1.28 -2.93; Ge 1.13 -0.46 3.19; S 2.69 0.75 2.18"}, "hops": [{"top_eV": 0.77, "neighbours_at_the_top_Å": "S 2.51, S 2.66, S 2.83, S 2.92", "next_site_eV": 0.57, "neighbours_there_Å": "S 2.62, S 2.80, S 2.81, S 3.01", "guest_moves_Å": 4.4, "film's_largest_move_Å": 0.4, "lesser_sites_passed": 3}, {"top_eV": 1.26, "neighbours_at_the_top_Å": "S 2.55, S 2.62, S 2.94, Ge 3.00", "next_site_eV": 0.51, "neighbours_there_Å": "S 2.71, Ge 2.79, S 2.90, S 3.03", "guest_moves_Å": 4.5, "film's_largest_move_Å": 0.4, "lesser_sites_passed": 1}, {"top_eV": 1.29, "neighbours_at_the_top_Å": "S 2.77, S 2.81, S 2.88, S 2.98", "next_site_eV": 0.59, "neighbours_there_Å": "S 2.67, S 2.73, S 2.83, S 2.99", "guest_moves_Å": 5.8, "film's_largest_move_Å": 0.8, "lesser_sites_passed": 3}, {"top_eV": 1.37, "neighbours_at_the_top_Å": "S 2.74, S 2.77, S 2.84", "next_site_eV": 0.87, "neighbours_there_Å": "S 2.54, S 2.79, S 3.03", "guest_moves_Å": 1.0, "film's_largest_move_Å": 1.5}, {"top_eV": 1.36, "neighbours_at_the_top_Å": "S 2.43, S 2.75", "next_site_eV": 0.8, "neighbours_there_Å": "S 2.52, S 2.72, S 2.83", "guest_moves_Å": 3.9, "film's_largest_move_Å": 0.8, "lesser_sites_passed": 2}, {"top_eV": 1.29, "neighbours_at_the_top_Å": "S 2.53, S 2.65", "next_site_eV": 1.18, "neighbours_there_Å": "S 2.62, S 2.69", "guest_moves_Å": 2.8, "film's_largest_move_Å": 1.9}], "film's_bonds_changed_at_the_end": {"broken": {"Ge–S": 1}, "made": {"Ge–S": 1}}, "lasting_change_in_the_film_eV": 0.04}}}, "doubts": ["Some of these results are doubtful; see the notes after them."], "notes_on_the_results": {"doubts": ["In cell 1 the guest leaves the film damaged, so a lower way probably exists, which may be a collective one.", "In the single step over the highest top in cell 1, one of the film's atoms moves 1.9 Å, and the guest only 0.4 Å. That may be what frees the guest, or a lower chain may avoid it.", "At the highest top in cell 2, the program questions the state or energy in HSE06 (gap_may_close)."]}, "run_times": ["further relaxations at one charge, in r²SCAN at the searches' cutoff, in our DFT code, 2 runs (103 atoms): 96 to 103 s each on one H100.", "a stretch of the search for hops, in r²SCAN at the searches' cutoff, in our DFT code, 5 runs (103 atoms): 424 to 874 s each on one H100.", "searches for saddles and their ends with a learned potential, and not DFT, 2 runs (103 atoms): 546 to 571 s each on one shared H100.", "saddles from proposed paths, in r²SCAN at the searches' cutoff, in our DFT code (103 atoms): 303 s on one H100.", "bands that could complete a lower chain, in r²SCAN at the searches' cutoff, in our DFT code, 3 runs (103 atoms): 38 to 104 s each on one H100.", "single points in r²SCAN, with the search for lower states, in our DFT code, 8 runs (102 to 103 atoms): 100 to 2,722 s each on 8 vCPUs (AMD EPYC 9755).", "single points in r²SCAN, then r²SCAN+rVV10, then PBEsol, with the search for lower states, in our DFT code, 5 runs (103 atoms): 270 to 559 s each on 8 vCPUs (AMD EPYC 9755).", "single points in HSE06, then DD-PBE0, with the search for lower states, in our DFT code, 2 runs (103 atoms): 39 to 41 s each on one H100.", "relaxations of the film with the guest taken out, in r²SCAN at the searches' cutoff, in our DFT code, 2 runs (102 atoms): 639 to 948 s each on 4 vCPUs (AMD EPYC 9755).", "single points in HSE06, then DD-PBE0, with the search for lower states, in our DFT code, 3 runs (103 atoms): 1,550 to 2,006 s each on 16 vCPUs (AMD EPYC 9755, Intel Xeon 6975P-C)."]}